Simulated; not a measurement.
{"material": "amorphous Fe₄₅Co₃₅B₁₅Zr₅", "nominal_atomic_percent": {"B": 15.0, "Co": 35.0, "Fe": 45.0, "Zr": 5.0}, "how_its_cells_were_made": "The learned potential PET-OMat-S 1.0 cooled 4 melts of about 100 atoms (starting temperature 2600 to 3000 K) at 71 to 83 K/ps, with its pressure corrected to DFT's, to 45% of their starting temperature, and then to 300 K in a few ps. VASP, in r²SCAN at one k-point, with collinear spin from a ferromagnetic start, then relaxed each glass's atoms and volume at 0 K. So fast a quench leaves more disorder than a real glass has, and the composition may really crystallise or unmix.", "cell": "Number 1 of 4. One cell's values scatter about the glass's.", "atoms_in_the_cell": {"B": 15, "Co": 35, "Fe": 45, "Zr": 5}, "structure": {"method": "A learned potential's quench, relaxed in r²SCAN by VASP.", "cubic_cell_side_angstrom": 10.375, "positions_angstrom": {"B": [[7.87, 1.45, 1.28], [8.42, 2.2, 8.68], [0.9, 0.33, 9.22], [0.09, 0.37, 6.09], [5.27, 3.83, 0.83], [5.46, 1.61, 7.34], [3.74, 0.82, 9.67], [6.85, 6.6, 1.33], [9.77, 7.97, 1.7], [0.16, 2.86, 0.8], [0.63, 5.59, 5.58], [6.01, 7.17, 6.65], [8.75, 9.53, 8.49], [3.7, 9.17, 6.6], [7.75, 6.04, 4.19]], "Co": [[4.11, 4.25, 2.52], [5.99, 7.29, 4.37], [8.62, 3.31, 0.09], [4.46, 4.99, 4.78], [6.94, 8.64, 8.11], [2.4, 0.41, 3.44], [3.48, 2.53, 4.0], [2.37, 5.61, 1.4], [9.09, 5.4, 9.28], [3.81, 9.41, 2.12], [2.3, 7.78, 7.49], [0.87, 3.78, 6.36], [5.11, 0.58, 3.84], [0.91, 6.72, 2.65], [9.72, 0.86, 8.03], [9.85, 8.53, 4.11], [6.45, 1.14, 5.66], [3.78, 2.16, 8.24], [5.03, 10.29, 8.05], [5.63, 3.34, 6.57], [8.66, 9.73, 6.25], [4.7, 5.52, 7.22], [3.14, 6.1, 9.16], [9.67, 6.21, 4.29], [1.74, 9.69, 5.65], [4.61, 7.89, 8.1], [3.34, 3.86, 0.11], [7.02, 6.23, 8.15], [10.02, 0.41, 3.99], [5.79, 3.06, 4.2], [0.13, 7.51, 6.25], [6.27, 0.23, 1.8], [5.09, 4.43, 9.1], [0.61, 5.75, 7.88], [10.01, 9.37, 10.23]], "Fe": [[9.08, 7.51, 8.14], [6.88, 3.19, 1.95], [7.41, 9.49, 4.11], [10.36, 4.01, 4.17], [7.47, 3.94, 8.04], [1.49, 1.6, 7.29], [3.79, 0.88, 5.95], [2.24, 9.99, 0.31], [0.82, 1.01, 1.72], [5.84, 9.22, 6.0], [2.18, 4.86, 4.12], [3.24, 3.33, 6.14], [4.12, 7.25, 5.74], [9.02, 5.22, 6.52], [4.77, 5.87, 0.93], [6.65, 5.23, 5.75], [9.43, 2.41, 2.55], [0.47, 9.25, 7.78], [1.84, 7.43, 4.67], [9.48, 1.25, 10.35], [4.93, 9.63, 10.29], [7.33, 0.65, 7.8], [10.13, 3.35, 8.41], [5.82, 8.27, 2.07], [2.74, 10.03, 8.28], [7.98, 3.98, 4.08], [1.8, 2.05, 9.93], [6.24, 5.42, 2.89], [1.66, 3.37, 2.16], [3.85, 9.11, 4.4], [7.99, 7.49, 5.8], [7.49, 1.38, 3.46], [6.92, 4.98, 0.08], [1.13, 9.02, 2.32], [1.3, 1.96, 4.8], [8.82, 9.95, 1.99], [8.29, 7.55, 0.19], [2.32, 4.01, 8.29], [5.92, 7.4, 9.97], [8.04, 7.53, 2.83], [3.43, 7.79, 0.47], [7.44, 9.87, 10.22], [3.75, 6.87, 3.03], [2.48, 5.68, 6.45], [0.91, 4.49, 10.21]], "Zr": [[8.88, 2.3, 5.95], [0.82, 7.19, 10.14], [3.99, 1.69, 1.56], [9.18, 5.24, 1.78], [6.15, 2.02, 9.78]]}}, "density": {"method": "The volume that VASP's r²SCAN gave after the learned potential's quench.", "known_error": "Against 31 measured amorphous metals it was 3% high on average, and its root-mean-square error in a change was 9%.", "g_per_cm3": 7.72}}